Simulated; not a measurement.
{"formula": "Sc5Mg4Zn2", "space_group": "Pbam", "property": "magnetic ground state among collinear orders", "method": {"name": "r²SCAN", "program": "dft", "known_error": "On metals with no moment on V to Ni or in an f shell in our tests, it told rightly whether a magnet has a net moment or is an antiferromagnet in 4 of 7, gave moments to 7 of 18 that have no magnetic order, and made weak magnets' moments several times too large. Its competing phases and elements may have used any of our builds. Put on one zero, their energies agreed within 0.13 meV per atom in nine of ten, but about one magnetic run in fifty ended in another state."}, "notes": ["The moments are spins alone, and a site's is that within a sphere whose radius is about 0.4 of its atom's shortest bond.", "A label such as Sc1 counts that element's sites, in the structure's order.", "The polarisation is averaged over about 0.1 eV."], "caution": "Some of these results are doubtful; see the notes after them.", "values": {"magnetic_order": "ferromagnetic", "kind_of_order_is_decided_in_this_method": false, "net_moment_μB_per_formula_unit": 0.86, "magnetisation_T": 0.042, "site_moments_μB": {"Sc1": 0.24, "Sc2": 0.06, "Sc3": 0.04}, "spin_polarisation_at_fermi_level_percent": 10, "list_of_orders": [{"order": "parallel spins", "energy_meV_per_magnetic_atom": 0}, {"order": "spins opposed in half of the Sc1–Sc1 pairs at 9.68 Å", "energy_meV_per_magnetic_atom": 2.5}, {"order": "spins opposed in all of the Sc1–Sc1 pairs at 9.68 Å", "energy_meV_per_magnetic_atom": 2.9}, {"order": "no moments", "energy_meV_per_magnetic_atom": 6.4}]}, "structure": {"cell": {"a": 7.815, "b": 17.716, "c": 3.439}, "sites": [["Sc", "2a", 0, 0, 0], ["Sc", "4g", 0.1224, 0.4202, 0], ["Sc", "4g", 0.2497, 0.7164, 0], ["Mg", "4h", 0.0741, 0.8503, 0.5], ["Mg", "4h", 0.2048, 0.5669, 0.5], ["Zn", "4h", 0.0393, 0.3017, 0.5]], "relaxed_in": "r²SCAN", "starting_structure": "a calculated one from the Alexandria database"}, "ground_state": {"method": "r²SCAN", "program": "dft", "energy_above_hull_meV_per_atom": 22}, "notes_on_the_results": {"notes": ["By their coarse meshes of k-points, the list's energies can be several meV off.", "The magnetic order is undecided, since the lowest states are too close to rank with confidence. One of them has opposed spins and no net moment, and the values are for another. DFT often gives a metal weak moments that the real one lacks, so this one's may not be real.", "No state is clearly lower than this one, of those found from ten collinear starts. The list's distances and energies, per magnetic atom, are from rougher runs with fewer k-points, on the structure relaxed from parallel spins. With the full k-points, and relaxed only where that promised a gain, the best other state lies 0.2 meV per magnetic atom lower. That is so slight that parallel spins are shown by convention. Most of the moment lies outside the spheres of the atoms that count as magnetic, so these energies aren't couplings between those atoms' spins. The atoms that count as magnetic here are 1/5 of the Sc."]}}